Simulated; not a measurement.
{"formula": "CsRbS", "space_group": "P4/nmm", "property": "refractive index and optical absorption", "method": {"name": "r²SCAN+rVV10 by independent particles, moved to HSE06's gap, without excitons, local fields, phonons or spin–orbit coupling", "program": "dft", "known_error": "In our tests on 54 crystals with direct gaps over 1.2 eV, it missed the refractive index measured below the gap by 3% on average, while Abbe numbers were about a quarter too high, and absorption near the edge was often only half the measured."}, "notes": ["The onsets share the error of HSE06's gap. In our tests on 150 semiconductors to which it gave 1 to 4 eV, HSE06 missed the measured gap by 0.3 eV on average, and was up to about 1 eV too narrow in ionic ones.", "The remaining notes are on the crystal's structure and ground state.", "The gap in r²SCAN+rVV10 is typically 20 to 30% too narrow, by our tests."], "caution": "The crystal's structure or ground state is in some doubt; see the notes after the results.", "values": {"refractive_index_at_long_wavelengths": 1.83, "electronic_permittivity": 3.35, "refractive_index_at_589_nm": 1.91, "refractive_index_at_589_nm_by_polarisation": {"across c": 1.91, "along c": 1.92}, "birefringence_at_long_wavelengths": 0.004, "birefringence_at_589_nm": 0.006, "abbe_number": 13, "onset_of_direct_absorption_at_1_per_μm_eV": 3.51, "onset_above_band_gap_eV": 0.55, "onset_of_direct_absorption_at_10_per_μm_eV": 3.83, "direct_absorption_at_589_nm_per_μm": 0, "efficiency_of_an_ideal_solar_cell_0.5_μm_thick_by_direct_absorption_percent": 1.1}, "structure": {"origin_choice": 2, "cell": {"a": 5.582, "c": 7.879}, "sites": [["Cs", "2a", 0.75, 0.25, 0], ["Rb", "2b", 0.75, 0.25, 0.5], ["S", "2c", 0.25, 0.25, 0.2642]], "relaxed_in": "r²SCAN+rVV10", "starting_structure": "a calculated one from the Open Quantum Materials Database"}, "ground_state": {"method": "r²SCAN+rVV10", "program": "dft", "energy_above_hull_meV_per_atom": 31, "magnetic_order": "none"}, "notes_on_the_results": {"notes": ["Every transition is moved up by 0.70 eV, which makes the least direct gap 2.98 eV, as in HSE06. The band gap in HSE06 is 2.95 eV, and without phonons nothing is absorbed between the two.", "The transition across r²SCAN+rVV10's least direct gap, at Γ, is forbidden or nearly so: its Kane energy 2|p|²/m is under 0.01 eV. The first transition at that point whose mean Kane energy is 1 eV or more lies 0.52 eV higher.", "Direct absorption that is under 1 per μm, but can still matter in a thick piece, begins at the least direct gap of 2.98 eV.", "The polarisations' onsets lie close together: their spread, from where one reaches 1 per μm to where all do, is 0.01 eV.", "Up to 10 eV, the mean ε₂, smoothed by 0.1 eV, has peaks of 5.9 at 4.4 eV, 4.3 at 6.4 eV and 3.0 at 8.4 eV.", "Sunlight (AM1.5G) offers 2.1 mA/cm² above the band gap of 2.95 eV, of which a film 500 nm thick on a mirror, with no reflection at its front, absorbs 0.4. With only the radiative loss of a perfect absorber with that gap, a film's efficiency would be 1.1%.", "The remaining notes are on the crystal's structure and ground state.", "The crystal lies 31 meV per atom above another structure of this formula, one built by analogy with a form of CsTlS, in space group Pnma."]}, "run_times": {"this_property": ["HSE06 single point (6 atoms, 32 k-points): 14 s on 16 vCPUs (Intel Xeon).", "r²SCAN+rVV10 single point with independent-particle optics (6 atoms, 64 k-points, 66 bands, k·p interpolation between the k-points): 22 s on 4 vCPUs (Intel Xeon).", "r²SCAN+rVV10 single point with independent-particle optics (6 atoms, 64 k-points, 1 k-point for the optics, 14 empty bands): 10 s on 4 vCPUs (Intel Xeon).", "Together these used 5.9 vCPU-minutes."]}}